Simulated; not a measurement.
{"material": "Ni(001) on Al₂O₃(11−20) (corundum structure)", "family": "metal films on oxides and halides", "design": {"metal": "Ni(001)", "substrate": "Al2O3(11-20)"}, "interface": "Ni(001) on Al₂O₃(11−20) (corundum structure)", "metal_structure": "fcc", "model": "A clean film on a clean face, at 0 K. It is strained to a common cell with at least six of its atoms to a layer, and never to a smaller one or a multiple of that, even where the two lattices match, so it usually meets the face at many different sites. The work of adhesion is the work to part them, or twice the metal's surface energy if that is less. The contact angle follows from it by the Young–Dupré equation.", "method": "r²SCAN+rVV10 with PAW at 450 eV, in the DFT code. The learned potential PET-MAD searched for the face's reconstruction and the film's placing, and DFT relaxed the lowest that it found, with the ceramic's lower half held and the film's outer layers rigid. There is no dipole correction. Each material's crystal and surface energy, and an insulator's band edges, were calculated once beforehand, and aren't among this design's timed runs.", "check_against_measurements": {"summary": "The work of adhesion was compared with published wetting, mostly read at second hand (Harding 1970, Ogino 1973, Li 1992, Gladkikh 2015, and others). Nearly all is of liquid drops, whose works were divided by 0.78, the median ratio of the liquids' measured tensions to the calculated surface energies. On 46 pairs, changes were 0.73 J/m² off, against 0.84 for predicting none, but changes of substrate alone were no better than predicting none, and Fe, Co and Ni on silica came out about 1 J/m² too low. So the least change is supported only for a change of metal. A single contact angle, fitted to all pairs, does better, at 0.60. Pairs that reacted in the laboratory were left out, though some are allowed here, such as Ti on MgO. The angle was not scored, and the height and the barrier are unchecked. Three pairs that were found later, on Y₂O₃ and BaTiO₃, were missed by 0.4 to 0.6 J/m², and leave those figures nearly as they are. Only 16 of the listed crystals were compared, so the rest are unchecked, as are films of Sb, Bi and compounds.", "properties": {"work of adhesion": {"bar": "missed, with an error in a change of 0.73 J/m² where at most 0.45 was allowed, and 73% of signs right where 80% were needed", "least_change_taken_as_resolved": "0.8 J/m²"}}, "failed": {"a work of adhesion's change between two substrates": "an error in a change of 0.68 J/m², against a bar of 0.45 and 0.60 for predicting no change"}}, "warnings": ["The pair was screened for reactions by a potential with no spin, which can miss this metal's."], "work_of_adhesion_J_per_m2": 1.77, "work_to_part_J_per_m2": 1.77, "work_to_part_before_sides_relax_J_per_m2": 2.34, "work_to_part_by_PET_MAD_J_per_m2": 1.23, "contact_angle_degrees": 113, "metal_surface_energy_J_per_m2": 2.91, "ceramic_surface_energy_mean_of_both_faces_J_per_m2": 2.51, "first_layer_above_highest_ceramic_atom_angstrom": 1.62, "first_layer_to_nearest_ceramic_atom": {"Ni–O": {"least_angstrom": 1.99, "mean_angstrom": 2.29}, "Ni–Al": {"least_angstrom": 2.51, "mean_angstrom": 2.78}}, "area_angstrom2": 71.2, "film_principal_strains": [0.0469, -0.057], "angle_as_laid_between_film_shortest_in_plane_bond_and_face_shortest_repeat_degrees": 42.7, "k_mesh": [4, 3, 1], "electron_barrier_with_HSE06_edges_eV": 3.43, "ceramic_HSE06_gap_on_its_mesh_eV": 8.16, "barrier_range_over_the_middle_atoms_eV": 0.32, "barrier_definition": "The bulk's HSE06 conduction edge, lined up on the electrostatic potential at the slab's middle atoms, less the slab's r²SCAN+rVV10 Fermi level. The range is the span of those atoms' line-ups. That span is between single sites of a thin, relaxed slab, and isn't the mean's error. In 101 test designs the innermost atoms alone moved the mean by at most about 0.25 eV.", "bulk_HSE06_and_r2SCAN_edges_seconds_on_16_CPUs": 27, "structure_relaxed_by_PET_MAD": {"cell_angstrom": [[-6.986, 0.0, 0.0], [-1.041, -10.188, 0.0], [0.0, 0.0, 26.743]], "elements": ["O", "O", "O", "O", "O", "O", "Al", "Al", "Al", "Al", "Al", "Al", "Al", "Al", "O", "O", "O", "O", "O", "O", "O", "O", "O", "O", "O", "O", "Al", "Al", "Al", "Al", "Al", "Al", "Al", "Al", "O", "O", "O", "O", "O", "O", "O", "O", "O", "O", "O", "O", "Al", "Al", "Al", "Al", "Al", "Al", "Al", "Al", "O", "O", "O", "O", "O", "O", "O", "O", "O", "O", "O", "O", "Al", "Al", "Al", "Al", "Al", "Al", "Al", "Al", "O", "O", "O", "O", "O", "O", "Ni", "Ni", "Ni", "Ni", "Ni", "Ni", "Ni", "Ni", "Ni", "Ni", "Ni", "Ni", "Ni", "Ni", "Ni", "Ni", "Ni", "Ni", "Ni", "Ni", "Ni", "Ni", "Ni", "Ni", "Ni", "Ni", "Ni", "Ni", "Ni", "Ni", "Ni", "Ni", "Ni", "Ni", "Ni", "Ni", "Ni", "Ni", "Ni", "Ni", "Ni", "Ni", "Ni", "Ni", "Ni", "Ni", "Ni", "Ni"], "positions_angstrom": [[-2.269, -5.097, 5.5], [-1.748, -0.003, 5.5], [-4.524, -3.286, 5.752], [-5.044, -8.379, 5.752], [-6.476, -1.809, 5.753], [-6.997, -6.903, 5.753], [-2.913, -3.767, 6.387], [-3.434, -8.861, 6.387], [-1.103, -1.332, 6.388], [-1.623, -6.426, 6.388], [-4.738, -1.608, 6.476], [-5.259, -6.702, 6.476], [-6.262, -3.488, 6.475], [-6.782, -8.582, 6.475], [-1.038, -3.317, 7.044], [-1.558, -8.411, 7.044], [-2.978, -1.778, 7.046], [-3.499, -6.872, 7.046], [-5.76, -5.094, 7.277], [-5.24, -0.0, 7.277], [-5.5, -2.548, 7.971], [-6.021, -7.641, 7.971], [-0.75, -0.761, 8.097], [-1.271, -5.855, 8.097], [-3.264, -4.333, 8.097], [-3.785, -9.427, 8.097], [-6.073, -1.021, 8.82], [-6.594, -6.115, 8.82], [-4.927, -4.073, 8.821], [-5.447, -9.167, 8.821], [-1.46, -4.03, 8.76], [-1.98, -9.124, 8.76], [-2.555, -1.064, 8.76], [-3.076, -6.158, 8.76], [-6.75, -4.314, 9.521], [-7.271, -9.407, 9.521], [-4.249, -0.78, 9.521], [-4.77, -5.874, 9.521], [-2.007, -2.547, 9.713], [-2.527, -7.641, 9.713], [-2.265, -5.096, 10.284], [-1.75, 0.002, 10.284], [-4.508, -3.33, 10.475], [-5.036, -8.424, 10.493], [-6.491, -1.761, 10.475], [-7.006, -6.856, 10.493], [-2.823, -3.593, 11.175], [-3.354, -8.689, 11.187], [-1.192, -1.5, 11.174], [-1.703, -6.592, 11.187], [-4.682, -1.501, 11.172], [-5.217, -6.585, 11.2], [-6.319, -3.591, 11.171], [-6.825, -8.694, 11.198], [-1.018, -3.313, 11.887], [-1.538, -8.413, 11.903], [-2.996, -1.78, 11.887], [-3.518, -6.87, 11.906], [-5.758, -5.078, 12.085], [-5.238, -0.011, 12.088], [-5.5, -2.545, 12.669], [-6.022, -7.64, 12.736], [-0.793, -0.798, 12.91], [-1.297, -5.861, 12.934], [-3.221, -4.294, 12.91], [-3.758, -9.421, 12.932], [-6.028, -1.045, 13.584], [-6.564, -6.149, 13.726], [-4.975, -4.051, 13.576], [-5.479, -9.137, 13.715], [-1.433, -3.986, 13.536], [-1.967, -9.093, 13.539], [-2.582, -1.108, 13.534], [-3.087, -6.189, 13.543], [-6.776, -4.275, 14.222], [-7.303, -9.493, 14.218], [-4.223, -0.817, 14.225], [-4.738, -5.787, 14.219], [-2.008, -2.547, 14.476], [-2.529, -7.644, 14.453], [-4.822, -5.093, 16.045], [-8.412, -5.147, 16.119], [-6.814, -6.8, 16.158], [-5.254, -8.471, 16.154], [-10.291, -6.804, 16.131], [-8.763, -8.478, 16.126], [-7.234, -10.179, 16.045], [-5.651, -11.899, 15.922], [-10.646, -10.132, 16.111], [-9.058, -11.844, 15.929], [-6.414, -3.38, 15.923], [-9.983, -3.424, 15.936], [-4.706, -3.364, 17.71], [-8.209, -3.376, 17.734], [-6.612, -5.047, 17.764], [-5.057, -6.766, 17.809], [-10.123, -5.059, 17.778], [-8.555, -6.777, 17.834], [-7.012, -8.511, 17.81], [-5.455, -10.228, 17.764], [-10.502, -8.504, 17.832], [-8.93, -10.219, 17.773], [-7.359, -11.913, 17.709], [-10.842, -11.898, 17.734], [-4.9, -5.092, 19.51], [-8.393, -5.092, 19.51], [-6.82, -6.79, 19.51], [-5.247, -8.488, 19.51], [-10.313, -6.79, 19.51], [-8.74, -8.488, 19.51], [-7.167, -10.186, 19.51], [-5.594, -11.884, 19.51], [-10.66, -10.186, 19.51], [-9.087, -11.884, 19.51], [-6.473, -3.394, 19.51], [-9.966, -3.394, 19.51], [-4.727, -3.394, 21.243], [-8.22, -3.394, 21.243], [-6.647, -5.092, 21.243], [-5.074, -6.79, 21.243], [-10.14, -5.092, 21.243], [-8.567, -6.79, 21.243], [-6.994, -8.488, 21.243], [-5.421, -10.186, 21.243], [-10.487, -8.488, 21.243], [-8.914, -10.186, 21.243], [-7.341, -11.884, 21.243], [-10.834, -11.884, 21.243]]}, "structure_relaxed_by_DFT": {"cell_angstrom": [[-6.986, 0.0, 0.0], [-1.041, -10.188, 0.0], [0.0, 0.0, 26.743]], "elements": ["O", "O", "O", "O", "O", "O", "Al", "Al", "Al", "Al", "Al", "Al", "Al", "Al", "O", "O", "O", "O", "O", "O", "O", "O", "O", "O", "O", "O", "Al", "Al", "Al", "Al", "Al", "Al", "Al", "Al", "O", "O", "O", "O", "O", "O", "O", "O", "O", "O", "O", "O", "Al", "Al", "Al", "Al", "Al", "Al", "Al", "Al", "O", "O", "O", "O", "O", "O", "O", "O", "O", "O", "O", "O", "Al", "Al", "Al", "Al", "Al", "Al", "Al", "Al", "O", "O", "O", "O", "O", "O", "Ni", "Ni", "Ni", "Ni", "Ni", "Ni", "Ni", "Ni", "Ni", "Ni", "Ni", "Ni", "Ni", "Ni", "Ni", "Ni", "Ni", "Ni", "Ni", "Ni", "Ni", "Ni", "Ni", "Ni", "Ni", "Ni", "Ni", "Ni", "Ni", "Ni", "Ni", "Ni", "Ni", "Ni", "Ni", "Ni", "Ni", "Ni", "Ni", "Ni", "Ni", "Ni", "Ni", "Ni", "Ni", "Ni", "Ni", "Ni"], "positions_angstrom": [[-2.269, -5.097, 5.5], [-1.748, -0.003, 5.5], [-4.524, -3.286, 5.752], [-5.044, -8.379, 5.752], [-6.476, -1.809, 5.753], [-6.997, -6.903, 5.753], [-2.913, -3.767, 6.387], [-3.434, -8.861, 6.387], [-1.103, -1.332, 6.388], [-1.623, -6.426, 6.388], [-4.738, -1.608, 6.476], [-5.259, -6.702, 6.476], [-6.262, -3.488, 6.475], [-6.782, -8.582, 6.475], [-1.038, -3.317, 7.044], [-1.558, -8.411, 7.044], [-2.978, -1.778, 7.046], [-3.499, -6.872, 7.046], [-5.76, -5.094, 7.277], [-5.24, -0.0, 7.277], [-5.5, -2.548, 7.971], [-6.021, -7.641, 7.971], [-0.75, -0.761, 8.097], [-1.271, -5.855, 8.097], [-3.264, -4.333, 8.097], [-3.785, -9.427, 8.097], [-6.073, -1.021, 8.82], [-6.594, -6.115, 8.82], [-4.927, -4.073, 8.821], [-5.447, -9.167, 8.821], [-1.46, -4.03, 8.76], [-1.98, -9.124, 8.76], [-2.555, -1.064, 8.76], [-3.076, -6.158, 8.76], [-6.75, -4.314, 9.521], [-7.271, -9.407, 9.521], [-4.249, -0.78, 9.521], [-4.77, -5.874, 9.521], [-2.007, -2.547, 9.713], [-2.527, -7.641, 9.713], [-2.262, -5.096, 10.273], [-1.751, 0.002, 10.273], [-4.504, -3.326, 10.458], [-5.033, -8.424, 10.484], [-6.496, -1.768, 10.458], [-7.008, -6.858, 10.484], [-2.819, -3.596, 11.176], [-3.353, -8.69, 11.196], [-1.196, -1.498, 11.176], [-1.702, -6.591, 11.196], [-4.676, -1.509, 11.161], [-5.218, -6.591, 11.207], [-6.324, -3.585, 11.161], [-6.824, -8.691, 11.207], [-1.016, -3.311, 11.874], [-1.54, -8.414, 11.899], [-2.998, -1.782, 11.873], [-3.516, -6.868, 11.898], [-5.752, -5.072, 12.052], [-5.247, -0.022, 12.053], [-5.499, -2.546, 12.645], [-6.021, -7.64, 12.723], [-0.793, -0.8, 12.882], [-1.288, -5.855, 12.916], [-3.222, -4.294, 12.882], [-3.768, -9.427, 12.916], [-6.013, -1.008, 13.503], [-6.57, -6.167, 13.762], [-4.987, -4.085, 13.503], [-5.472, -9.114, 13.761], [-1.419, -3.979, 13.526], [-1.984, -9.099, 13.538], [-2.596, -1.114, 13.526], [-3.073, -6.181, 13.537], [-6.758, -4.272, 14.204], [-7.313, -9.503, 14.207], [-4.241, -0.819, 14.207], [-4.728, -5.778, 14.209], [-2.01, -2.547, 14.454], [-2.53, -7.64, 14.437], [-4.84, -5.098, 16.075], [-8.404, -5.178, 16.129], [-6.798, -6.811, 16.178], [-5.262, -8.466, 16.177], [-10.324, -6.828, 16.137], [-8.724, -8.455, 16.14], [-7.22, -10.18, 16.073], [-5.658, -11.912, 15.956], [-10.644, -10.101, 16.127], [-9.061, -11.817, 15.957], [-6.406, -3.371, 15.958], [-9.982, -3.46, 15.955], [-4.703, -3.373, 17.762], [-8.205, -3.377, 17.743], [-6.616, -5.054, 17.791], [-5.048, -6.765, 17.843], [-10.107, -5.067, 17.797], [-8.553, -6.784, 17.854], [-7.011, -8.513, 17.843], [-5.445, -10.225, 17.789], [-10.495, -8.496, 17.854], [-8.939, -10.212, 17.797], [-7.356, -11.905, 17.762], [-10.842, -11.901, 17.742], [-4.897, -5.092, 19.559], [-8.39, -5.092, 19.559], [-6.817, -6.79, 19.559], [-5.244, -8.488, 19.559], [-10.31, -6.79, 19.559], [-8.737, -8.488, 19.559], [-7.164, -10.186, 19.559], [-5.591, -11.884, 19.559], [-10.657, -10.186, 19.559], [-9.084, -11.884, 19.559], [-6.47, -3.394, 19.559], [-9.963, -3.394, 19.559], [-4.724, -3.394, 21.292], [-8.216, -3.394, 21.292], [-6.644, -5.092, 21.292], [-5.071, -6.79, 21.292], [-10.136, -5.092, 21.292], [-8.564, -6.79, 21.292], [-6.991, -8.488, 21.292], [-5.418, -10.186, 21.292], [-10.484, -8.488, 21.292], [-8.911, -10.186, 21.292], [-7.338, -11.884, 21.292], [-10.831, -11.884, 21.292]]}, "run_times": ["search of a film's placings with PET-MAD (128 atoms): 119 s on 16 vCPUs (AMD EPYC).", "r²SCAN+rVV10 relaxation of a slab (128 atoms): 450 s on 60 vCPUs (AMD EPYC).", "r²SCAN+rVV10 relaxation of a slab, 4 runs (48 to 80 atoms): 88 to 803 s each on 16 vCPUs (AMD EPYC, Intel Xeon).", "r²SCAN+rVV10 levels of a slab (128 atoms): 135 s on 60 vCPUs (AMD EPYC)."]}